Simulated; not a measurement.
{"formula": "In2TaCl6", "space_group": "I4/mmm", "property": "refractive index and optical absorption", "method": {"name": "r²SCAN+rVV10 by independent particles, moved to HSE06's gap, without excitons, local fields, phonons or spin–orbit coupling", "program": "dft", "known_error": "We have no test on magnets, and in our tests on 54 other crystals with direct gaps over 1.2 eV, it missed the refractive index measured below the gap by 3% on average."}, "notes": ["Spin–orbit coupling, which is left out, may change the gap and this spectrum.", "The onsets share the error of HSE06's gap. In our one test on a magnet of a 4d or 5d metal HSE06's gap was about 2 eV wider than the measured one, and in 44 magnetic insulators of 3d metals it missed by 0.7 eV on average.", "The remaining notes are on the crystal's structure and ground state.", "Without a U, the gap in r²SCAN+rVV10 of a compound with moments on an open d shell can be several times too narrow.", "The magnetic orders were compared without spin–orbit coupling, which is strong on Ta, and can change which is lowest.", "r²SCAN+rVV10 can choose the wrong magnetic order, or give one to a crystal that really has none."], "caution": "Some of these results are doubtful; see the notes after them.", "structure": {"cell": {"a": 7.196, "c": 9.153}, "sites": [["In", "4d", 0, 0.5, 0.25], ["Ta", "2a", 0, 0, 0], ["Cl", "4e", 0, 0, 0.2575], ["Cl", "8h", 0.2386, 0.2386, 0]], "relaxed_in": "r²SCAN+rVV10", "starting_structure": "a calculated one, made by putting other elements into a structure from the Materials Project or the Crystallography Open Database and relaxing it with the learned potential PET-OMat"}, "values": {"refractive_index_at_long_wavelengths": 2.11, "electronic_permittivity": 4.45, "refractive_index_at_589_nm": 2.2, "refractive_index_at_589_nm_by_polarisation": {"across c": 2.18, "along c": 2.25}, "birefringence_at_long_wavelengths": 0.055, "birefringence_at_589_nm": 0.068, "abbe_number": null, "onset_of_direct_absorption_at_1_per_μm_eV": 2.54, "onset_above_band_gap_eV": 1.36, "onset_of_direct_absorption_at_10_per_μm_eV": 4.34, "direct_absorption_at_589_nm_per_μm": 0.05, "efficiency_of_an_ideal_solar_cell_0.5_μm_thick_by_direct_absorption_percent": 5.0}, "ground_state": {"method": "r²SCAN+rVV10", "program": "dft", "energy_above_hull_meV_per_atom": 46, "magnetic_order": "antiferromagnetic"}, "notes_on_the_results": {"notes": ["Every transition is moved up by 0.95 eV, which makes the least direct gap 1.38 eV, as in HSE06. The band gap in HSE06 is 1.18 eV, and without phonons nothing is absorbed between the two.", "The transition across r²SCAN+rVV10's least direct gap is forbidden or nearly so: its Kane energy 2|p|²/m is under 0.01 eV. No transition at that point up to 3.0 eV higher has a mean Kane energy of 1 eV.", "Direct absorption that is under 1 per μm, but can still matter in a thick piece, begins at the least direct gap of 1.38 eV.", "The polarisations' onsets lie close together: their spread, from where one reaches 1 per μm to where all do, is 0.01 eV.", "Up to 8 eV, the mean ε₂, smoothed by 0.1 eV, has peaks of 0.45 at 2.6 eV, 0.49 at 3.3 eV and 8.3 at 6.0 eV.", "Light of 589 nm lies above the direct gap, so the index there is the real part of a complex one, which we haven't tested and which can change fast with the wavelength. The mean index rises by 0.2299 from 656 to 486 nm, for an Abbe number of 5.2, which doesn't count, since the crystal absorbs at or near those wavelengths.", "Sunlight (AM1.5G) offers 40.9 mA/cm² above the band gap of 1.18 eV, of which a film 500 nm thick on a mirror, with no reflection at its front, absorbs 6.5 by direct transitions. With only the radiative loss of a perfect absorber with that gap, a film's efficiency would be 5.0%. That is as uncertain as the absorption near the edge.", "The shift exceeds the gap that it corrects, so the strength of the absorption near the edge is uncertain. Where that absorption is strong, the index is uncertain too, even at long wavelengths. In a magnet one shift for all transitions is crude, and those within an ion's own shell, which colour many such crystals, are missing.", "The remaining notes are on the crystal's structure and ground state.", "The crystal's relaxation began in space group Fm-3m with 9 atoms in the primitive cell, and didn't keep that symmetry."]}, "run_times": {"this_property": ["HSE06 single point with band energies (18 atoms, 3×3×3 k-mesh, bands at 5 k-points, spin-polarised): 21 s on 16 vCPUs (AMD EPYC).", "r²SCAN+rVV10 single point with independent-particle optics (18 atoms, 96 k-points, 48-point k-mesh for the optics, 177 bands, k·p interpolation between the k-points, spin-polarised): 65 s on 16 vCPUs (Intel Xeon).", "r²SCAN+rVV10 single point with independent-particle optics (18 atoms, 96 k-points, 1 k-point for the optics, 33 empty bands, spin-polarised): 48 s on 16 vCPUs (Intel Xeon).", "Together these used 36 vCPU-minutes."]}}